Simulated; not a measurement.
{"formula": "Mg", "space_group": "P6_3/mmc", "property": "the optical frequencies, with the atoms that move in each", "method": {"name": "lattice dynamics at Γ, starting from the crystal as relaxed in rev-vdW-DF2", "program": "VASP 6.6.1", "run_in": "rev-vdW-DF2", "as_run": ["VASP calculated the vibrations at Γ from displacements in rev-vdW-DF2, for the relaxed crystal."], "in_general": "The harmonic frequencies at the zone centre of the primitive cell are calculated in the ground state's own method and magnetic order, for a metal or an insulator. They leave out the longitudinal shift, anharmonicity and the rest of the zone, so they can't show that a crystal is stable. Against 15 or more crystals' measurements, r²SCAN's and HSE06's highest frequency was typically 2 or 3% off, more if soft. Our DFT code gives the force constants, or VASP the forces on displaced atoms, from which our own scripts take them. The scripts impose the crystal's symmetry and the acoustic sum rule, and find the modes."}, "notes": ["VASP calculated the vibrations at Γ from displacements in rev-vdW-DF2, for the relaxed crystal."], "structure": {"cell": {"a": 3.176, "c": 5.216}, "sites": [["Mg", "2c", "1/3", "2/3", 0.25]], "relaxed_in": "rev-vdW-DF2", "starting_structure": "a measured one from the Crystallography Open Database"}, "values": {"lowest_optical_vibration_at_Γ_in_cm⁻¹": 123, "highest_vibration_at_Γ_without_the_longitudinal_shift_in_cm⁻¹": 243}, "notes_on_the_results": {"notes": ["Optical vibrations at Γ in cm⁻¹: 123 (×2), 243.", "The root mean square of all the frequencies at Γ, with the three acoustic ones as zero, is 122 cm⁻¹."]}, "run_times": {"this_calculation": ["VASP, rev-vdW-DF2 forces in one displaced cell for Γ phonons, 2 runs (2 atoms, 5,733 k-points): 94 s to 1.7 min each on 16 vCPUs."]}}